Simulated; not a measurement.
{"formula": "Cu10Al3", "space_group": "P6_3/m", "property": "electric field gradients and quadrupole couplings", "method": {"name": "r²SCAN", "program": "dft", "known_error": "In our tests on 74 crystals, 83 quadrupole couplings of various elements lay typically 10% from the measured ones, and within 25% four times in five, though small ones can be far off."}, "notes": ["The gradients are for atoms at rest. Vzz is the tensor's principal value of largest size. A coupling is the size of eQVzz/h, for the isotope's tabulated quadrupole moment Q (Stone, IAEA, INDC(NDS)-0833, 2021). A site's number counts its element's sites in the structure's order."], "caution": "Some of these results are doubtful; see the notes after them.", "structure": {"cell": {"a": 9.273, "c": 4.187}, "sites": [["Cu", "2c", "1/3", "2/3", 0.25], ["Cu", "6h", 0.0242, 0.4355, 0.25], ["Cu", "6h", 0.1778, 0.0508, 0.25], ["Cu", "6h", 0.488, 0.2821, 0.25], ["Al", "6h", 0.104, 0.743, 0.25]], "relaxed_in": "r²SCAN", "starting_structure": "a guess, made by putting other elements into another crystal's structure, and relaxing or resizing it with learned potentials"}, "values": {"sites": {"Cu1": {"Vzz_1e21_V_per_m2": -1.42, "asymmetry": 0.0, "Vzz_axis": "along c", "isotope": "63Cu", "quadrupole_coupling_size_MHz": 7.57, "highest_NQR_line_MHz": 3.78}, "Cu2": {"Vzz_1e21_V_per_m2": -0.75, "asymmetry": 0.95, "Vzz_axis": "at right angles to c", "isotope": "63Cu", "quadrupole_coupling_size_MHz": 4.0, "highest_NQR_line_MHz": 2.28}, "Cu3": {"Vzz_1e21_V_per_m2": 1.26, "asymmetry": 0.88, "Vzz_axis": "at right angles to c (towards a neighbouring Al)", "isotope": "63Cu", "quadrupole_coupling_size_MHz": 6.69, "highest_NQR_line_MHz": 3.75}, "Cu4": {"Vzz_1e21_V_per_m2": -0.86, "asymmetry": 0.31, "Vzz_axis": "at right angles to c", "isotope": "63Cu", "quadrupole_coupling_size_MHz": 4.57, "highest_NQR_line_MHz": 2.32}, "Al": {"Vzz_1e21_V_per_m2": -0.18, "asymmetry": 0.81, "isotope": "27Al", "quadrupole_coupling_size_MHz": 0.64, "highest_NQR_line_MHz": 0.175}}}, "ground_state": {"method": "r²SCAN", "program": "dft", "energy_above_hull_meV_per_atom": 0, "magnetic_order": "none"}, "notes_on_the_results": {"notes": ["At Cu2, a coarser mesh of k-points changes the gradient by 18%.", "At Cu4, a coarser mesh of k-points changes the gradient by 9%.", "By Löwdin's projections, Cu1's d orbitals hold 9.76 electrons, and dxy + dx²−y² − (dxz + dyz)/2 − dz² is −0.03, with z along the axis of Vzz; Cu3's d orbitals hold 9.75 electrons, and dxy + dx²−y² − (dxz + dyz)/2 − dz² is +0.01, with z along the axis of Vzz; Cu4's d orbitals hold 9.76 electrons, and dxy + dx²−y² − (dxz + dyz)/2 − dz² is 0.00, with z along the axis of Vzz. These counts move charge from anions to cations, so they compare only between sites with like neighbours, and to about 0.03 electron. A positive imbalance makes Vzz more positive, but uneven p orbitals, which aren't counted, often outweigh it.", "At Al, a coarser mesh of k-points may change the gradient by up to a quarter, or by 0.04 × 10²¹ V/m² where it is small.", "Where the asymmetry is near 1, Vzz's sign and axis say little."]}, "run_times": {"this_property": ["r²SCAN single point with electric field gradients, 2 runs (26 atoms): 25 s (250 k-points) and 34 s (432 k-points) on 16 vCPUs (Intel Xeon).", "r²SCAN single point (26 atoms, 324 k-points): 42 s on 16 vCPUs (Intel Xeon).", "Together these used 27 vCPU-minutes."]}}